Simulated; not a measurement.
{"formula": "YCo2GaC", "space_group": "Cmcm", "property": "band gap", "method": {"name": "HSE06, without phonons or spin–orbit coupling", "program": "dft", "known_error": "In our tests HSE06 closed several narrow gaps, of up to 0.3 eV, and an optical one of 0.75 eV. A zero can also be false where the real crystal has a lower symmetry."}, "notes": ["The remaining notes are on the crystal's structure and ground state.", "r²SCAN puts the magnetic metals Cr, Fe and Co too low in energy beside many of their compounds, so one that has been made can seem unstable, most of all where that element is among its competing phases."], "caution": "The crystal's structure or ground state is in some doubt; see the notes after the results.", "structure": {"cell": {"a": 3.804, "b": 10.524, "c": 6.824}, "sites": [["Y", "4c", 0, 0.4485, 0.25], ["Co", "8f", 0, 0.1602, 0.0617], ["Ga", "4c", 0, 0.7294, 0.25], ["C", "4a", 0, 0, 0]], "relaxed_in": "r²SCAN", "starting_structure": "a calculated one from the Alexandria database"}, "values": {"band_gap_eV": 0.0}, "ground_state": {"method": "r²SCAN", "program": "dft", "energy_above_hull_meV_per_atom": 39, "band_gap_eV": 0.0, "magnetic_order": "antiferromagnetic"}, "notes_on_the_results": {"notes": ["The remaining notes are on the crystal's structure and ground state.", "DFT often gives a metal weak moments that the real one lacks, so this one's may not be real."]}, "run_times": {"this_property": ["HSE06 single point with band energies (20 atoms, 72 k-points, bands at 13 k-points, spin-polarised): 2.6 min on 16 vCPUs (AMD EPYC).", "HSE06 single point (20 atoms, 72 k-points, spin-polarised): 95 s on 16 vCPUs (AMD EPYC).", "Together these used 67 vCPU-minutes."]}}